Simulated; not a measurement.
{"formula": "AgNiF3", "space_group": "Cmcm", "property": "dielectric response", "method": {"name": "r²SCAN+U (U = 2.4 eV on Ni) finite displacements for the vibrations and the Born charges, by forces and Berry phases, and HSE06 perturbation theory for the electronic permittivity, at 0 K, in its magnetic order", "program": "dft", "known_error": "In our tests of this method on magnetic insulators in which HSE06 gave a value, most of them with a U, the electronic permittivity was typically 5% from the measured one (12 crystals, whose mean errors reached 10%), and the static one typically 7% (15, many measured at room temperature, whose mean errors reached 21%)."}, "notes": ["Perturbation theory here doesn't take r²SCAN with spin, so the electronic permittivity is HSE06's, on the same structure.", "The indices and the reflectance, at normal incidence, hold well below the gap and above the vibrations, and the polarisability is by Clausius and Mossotti's relation. A single permittivity is a mean over directions, and the single index and the reflectance follow from the mean electronic permittivity. The principal indices are listed lowest first, and the birefringence is their spread.", "Tensors have x along a and y in the plane of a and b, and a Born tensor is that of the atom at its site's listed position, with a row for each direction of the field. An element's sites are numbered in the structure's order.", "The listed frequencies are harmonic, at Γ and transverse, with each degenerate set given once. Stability away from Γ wasn't calculated.", "The remaining notes are on the crystal's structure and ground state.", "In our tests on five chlorides and bromides, the gap in r²SCAN with a U was up to 1.5 eV too narrow. We have tested no fluoride, whose gap may be several eV too narrow.", "r²SCAN+U can choose the wrong magnetic order, or give one to a crystal that really has none."], "caution": "The crystal's structure or ground state is in some doubt; see the notes after the results.", "structure": {"cell": {"a": 3.009, "b": 10.575, "c": 7.586}, "sites": [["Ag", "4c", 0, 0.2548, 0.25], ["Ni", "4a", 0, 0, 0], ["F", "4c", 0, 0.9455, 0.25], ["F", "8f", 0, 0.3755, 0.5436]], "relaxed_in": "r²SCAN+U (U = 2.4 eV on Ni)", "starting_structure": "a calculated one from the Materials Project"}, "values": {"static_permittivity": 7.22, "electronic_permittivity": 2.82, "ionic_permittivity": 4.4, "refractive_index": 1.68, "principal_refractive_indices": [1.664, 1.668, 1.703], "birefringence": 0.04, "reflectance_below_the_gap": 0.064, "electronic_polarisability_Å3_per_formula_unit": 5.43, "static_permittivity_tensor": [[8.58, 0, 0], [0, 6.55, 0], [0, 0, 6.54]], "electronic_permittivity_tensor": [[2.9, 0, 0], [0, 2.78, 0], [0, 0, 2.77]], "born_charges_e": [{"site": "Ag", "mean": 1.42, "tensor": [[1.26, 0, 0], [0, 1.53, 0], [0, 0, 1.46]]}, {"site": "Ni", "mean": 2.16, "tensor": [[2.29, 0, 0], [0, 2.05, -0.2], [0, -0.09, 2.14]]}, {"site": "F1", "mean": -1.17, "tensor": [[-0.82, 0, 0], [0, -1.11, 0], [0, 0, -1.58]]}, {"site": "F2", "mean": -1.2, "tensor": [[-1.36, 0, 0], [0, -1.24, 0.13], [0, 0.19, -1.01]]}], "infrared_active_frequencies_cm-1": [74, 108, 128, 148, 200, 217, 254, 260, 343, 348, 348, 383, 472], "permittivity_that_each_adds": [0.96, 0.42, 0.02, 0.62, 0.31, 0.06, 0.54, 0.03, 0.63, 0.08, 0.43, 0.12, 0.2], "other_optical_frequencies_cm-1": [51, 86, 94, 113, 149, 167, 184, 271, 276, 281, 340, 340, 393, 492], "highest_polar_longitudinal_frequency_cm-1": 534}, "ground_state": {"method": "r²SCAN+U", "program": "dft", "energy_above_hull_meV_per_atom": 7, "magnetic_order": "antiferromagnetic"}, "notes_on_the_results": {"notes": ["Of the 4.40 that the ions add to the mean permittivity, 0.96 comes from the vibration at 74 cm⁻¹ (kinetic energy 51% Ag, 29% Ni and 20% F), 0.63 from that at 343 cm⁻¹ (65% F and 35% Ni) and 0.62 from that at 148 cm⁻¹ (50% Ag, 28% F and 22% Ni). The polar vibrations' mean frequency, weighted by what each adds and taken over inverse squares, is 127 cm⁻¹.", "The lowest optical vibration's kinetic energy is 98% Ag, and the highest one's 100% F.", "The structure's symmetry forbids piezoelectricity.", "For comparison, the crystal was relaxed again and calculated wholly in PBEsol, with a U of 6.2 eV on Ni. Its volume there is 0.2% smaller. Its gap on the k-mesh is then 1.62 eV. That gives a mean electronic permittivity of 3.32 and a static one of 8.46, with the lowest vibration at 46 cm⁻¹. That relaxation, and any run in PBEsol with phonons or Berry phases, count in this record's times, but not in its values.", "The remaining notes are on the crystal's structure and ground state.", "The crystal lies 7 meV per atom above another structure of this formula, one from our own calculations in space group Pnma."]}, "run_times": {"this_property": ["r²SCAN+U finite-difference Γ-point phonons with their ground state (10 atoms, 144 k-points, spin-polarised): 2.7 min on 16 vCPUs (Intel Xeon).", "r²SCAN+U single point with Berry-phase polarisation, 13 runs (10 atoms, 400 k-points, spin-polarised): 11 s to 1.8 min each on 16 vCPUs, summing to 8.1 min.", "HSE06 single point (10 atoms, 48 k-points, spin-polarised): 27 s on 16 vCPUs (Intel Xeon).", "HSE06 DFPT permittivity and Born charges with their ground state (10 atoms, 48 k-points, further k-points of its own for the field's response, spin-polarised): 5.2 min on 16 vCPUs (Intel Xeon).", "PBEsol+U single point (10 atoms, 96 k-points, spin-polarised): 12 s on 4 vCPUs (AMD EPYC).", "PBEsol+U relaxation (10 atoms, 96 k-points, spin-polarised, 7 steps): 26 s on 4 vCPUs (AMD EPYC).", "PBEsol+U relaxation (10 atoms, 320 k-points, spin-polarised, 2 steps): 13 s on 16 vCPUs (AMD EPYC).", "PBEsol+U single point with band energies (10 atoms, 320 k-points, bands at 139 k-points, spin-polarised): 12 s on 16 vCPUs (AMD EPYC).", "PBEsol+U single point with band energies (10 atoms, 320 k-points, bands at 42 k-points, spin-polarised): 23 s on 4 vCPUs (AMD EPYC).", "PBEsol+U DFPT Γ-point phonons, permittivity and Born charges with their ground state (10 atoms, 144 k-points, further k-points of its own for the field's response, spin-polarised): 59 s on 16 vCPUs (Intel Xeon).", "Together these used 4.8 vCPU-hours."]}}